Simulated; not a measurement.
{"formula": "Tl6SeI4", "space_group": "P4/mnc", "property": "relaxed structure and ground state", "method": {"name": "r²SCAN+D3", "program": "dft", "in_general": "The crystal is relaxed with density functional theory in a plane-wave PAW code, using r²SCAN+D3, with spin. That is r²SCAN, a meta-GGA functional, with the D3(BJ) correction for dispersion forces. DFT starts from a learned potential's guess (PET-MAD or PET-OMat) where that lies near the starting structure, and from the starting structure too where the guess goes far. A few collinear magnetic orders are tried wherever a moment survives, and the relaxation keeps the starting symmetry unless such an order lowers it. All this is at 0 K, for perfectly ordered crystals, without zero-point energy, spin–orbit coupling or a Hubbard U. D3 adds an attraction between pairs of atoms, whose strength goes by their elements and their numbers of neighbours. It is used with Becke–Johnson damping and without its three-body term. D4 has one, but its pair terms differ too, since they depend on charges and have other fitted numbers. In the binding between layers, chains or molecules, that difference outweighed the triples in about half of 38 crystals that we compared. For some elements the pairs' strength can change abruptly with the number of neighbours, which put steps of up to 75 meV per atom in the energies of their measured crystals as we scaled the cells. Such steps turned up with Cr, Mn, Fe, Co, Ni, Ge, Mo, Tc, Ru, Pd, In, Sn, W, Re, Tl and Pb, though seldom with some of them.", "caveats": ["Spin–orbit coupling, which is left out, may narrow this gap. In our tests on 202 insulators with thallium, pooled over methods from PBE and r²SCAN to hybrids and G₀W₀, it took 0.15 eV off the gap in the median, and up to 1.0."]}, "notes": ["The dispersion term of r²SCAN+D3 can change abruptly with an atom's number of neighbours. As we scaled measured crystals' cells, this put steps of up to 6 meV per atom in the energies of some with Tl. We didn't check this crystal or its elements' references for such a step. One could make its cell and energy wrong."], "structure": {"cell": {"a": 9.186, "c": 9.747}, "sites": [["Tl", "4e", 0, 0, 0.3051], ["Tl", "8h", 0.1083, 0.3167, 0], ["Se", "2a", 0, 0, 0], ["I", "8g", 0.1644, 0.6644, 0.25]], "relaxed_in": "r²SCAN+D3", "starting_structure": "a measured one from the Crystallography Open Database", "before_relaxation": {"space_group": "P4/mnc", "cell": {"a": 9.178, "c": 9.675}, "sites": [["Tl", "4e", 0, 0, 0.3054], ["Tl", "8h", 0.1095, 0.317, 0], ["Se", "2a", 0, 0, 0], ["I", "8g", 0.163, 0.663, 0.25]]}}, "values": {"volume_Å3_per_atom": 37.39, "density_g_per_cm3": 7.32, "formation_energy_eV_per_atom": -0.671, "band_gap_eV": 1.78, "least_direct_gap_eV": 1.78, "magnetic_order": "none"}, "measured": ["Measured at an unlisted temperature: a = 9.178 Å and c = 9.675 Å (Johnsen et al., Journal of the American Chemical Society, 2011; COD 4106340). The relaxed volume is 0.9% larger. In the measured cell, the relaxed fractional coordinates put every atom within 0.02 Å of its measured place."], "notes_on_the_results": {"notes": ["Relaxed Tl₆SeI₄: space group P4/mnc, 22 atoms in the primitive cell, 37.39 Å³ per atom, 7.32 g/cm³", "Neighbours: Tl1 has 1 Se at 2.97 Å, 4 I at 3.47 Å and 1 Tl at 3.80 Å. Tl2 has 1 Se at 3.07 Å, 6 I (4 at 3.50 and 2 at 4.05 Å) and 1 Tl at 3.91 Å. Se has 6 Tl (2 at 2.97 and 4 at 3.07 Å). I has 8 Tl (2 at 3.47, 4 at 3.50 and 2 at 4.05 Å).", "Formation energy: −0.671 eV per atom, from hcp Tl (space group P6_3/mmc), trigonal Se (space group P3_121) and solid I₂ (space group Cmce).", "Magnetism: no moments survive from a start with parallel spins.", "Band gap (r²SCAN+D3): 1.78 eV, direct, at Γ. Spin–orbit coupling, which is left out, may narrow this gap. In our tests on 202 insulators with thallium, pooled over methods from PBE and r²SCAN to hybrids and G₀W₀, it took 0.15 eV off the gap in the median, and up to 1.0."]}, "run_times": {"this_calculation": ["r²SCAN+D3 single point (22 atoms, 3×3×3 k-mesh, spin-polarised): 36 s on 4 vCPUs (AMD EPYC).", "r²SCAN+D3 relaxation, 2 runs (22 atoms): 10 s (54 k-points, 2 steps) and 12 s (3×3×3 k-mesh, 6 steps) on 16 vCPUs (AMD EPYC).", "r²SCAN+D3 single point with band energies (22 atoms, 3×3×3 k-mesh, bands at 52 k-points): 17 s on 16 vCPUs (AMD EPYC).", "r²SCAN+D3 single point with band energies (22 atoms, 3×3×3 k-mesh, bands at 5 k-points): 18 s on 4 vCPUs (AMD EPYC).", "s-dftd3, D3 dispersion energies at several volumes (22 atoms): 1 s on 4 vCPUs (AMD EPYC).", "Together these used 14 vCPU-minutes."]}}